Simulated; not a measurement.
{"formula": "LiSrGaN2", "space_group": "C2/m", "property": "band gap", "method": {"name": "HSE06, without phonons or spin–orbit coupling, but for the values that name the coupling", "program": "dft", "known_error": "In our tests on 150 semiconductors to which it gave 1 to 4 eV, HSE06 missed the measured gap by 0.3 eV on average, and was up to about 1 eV too narrow in ionic ones."}, "values": {"band_gap_eV": 3.17, "gap_type": "direct", "valence_top_at": "Γ", "conduction_bottom_at": "Γ", "least_direct_gap_eV": 3.17, "band_gap_with_spin_orbit_eV": 3.17}, "structure": {"cell": {"a": 6.071, "b": 10.126, "c": 12.654, "beta": 91.32}, "sites": [["Li", "4i", 0.0936, 0, 0.4177], ["Li", "8j", 0.1299, 0.1829, 0.1818], ["Sr", "4g", 0, 0.3193, 0], ["Sr", "4h", 0, 0.3338, 0.5], ["Sr", "4i", 0.4469, 0, 0.243], ["Ga", "4i", 0.1081, 0, 0.9115], ["Ga", "8j", 0.1515, 0.1626, 0.6879], ["N", "4i", 0.2181, 0, 0.066], ["N", "4i", 0.2486, 0, 0.6096], ["N", "8j", 0.1733, 0.178, 0.3502], ["N", "8j", 0.2027, 0.1593, 0.8429]], "relaxed_in": "r²SCAN", "starting_structure": "a measured one from the Crystallography Open Database"}, "ground_state": {"method": "r²SCAN", "program": "dft", "energy_above_hull_meV_per_atom": 0, "band_gap_eV": 2.52, "magnetic_order": "none"}, "notes_on_the_results": {"notes": ["Spin–orbit coupling doesn't change the gap in r²SCAN on this structure, and so is taken not to change HSE06's."]}, "run_times": {"this_property": ["HSE06 single point with band energies (30 atoms, 30 k-points, bands at 6 k-points): 44 s on 16 vCPUs (AMD EPYC).", "r²SCAN+SOC single point with band energies (30 atoms, 32 k-points, with a search for the band edges over many further k-points): 32 s on 16 vCPUs (AMD EPYC).", "Together these used 20 vCPU-minutes.", "Of these, the runs added for a study of the band edges with spin–orbit coupling (methods run: r²SCAN+SOC) used 8.5 vCPU-minutes.", "A calculation may also rest on runs that weren't added for it."]}}